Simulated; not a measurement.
{"material": "amorphous SiO₂/largely crystalline HfO₂ with an oxide layer of 75% Po and 25% Dy", "family": "dipole layers between amorphous silica and largely crystalline hafnia", "design": {"dopant": "Dy", "codopant": "Po", "share": 75}, "added_cations_1e14_per_cm2": {"Dy": 1.81, "Po": 5.44}, "method": "Learned potentials made this structure. NEP89 quenched the two films, and PET-MAD relaxed them, and then, with every mass set to 25 u, melted the middle of the stack at 5000 K, held it at 3200 K for 4.5 ps, cooled it to 1400 K in 9 ps and then to 100 K, and relaxed it. r²SCAN in our DFT code at 500 eV (PAW, Γ point, dipole correction) then relaxed it for up to 12 steps, towards 0.12 eV/Å. Atoms tagged 0 stayed where the potentials put them, and those tagged 2 moved as one body. The undoped stacks' and crystalline oxides' values were calculated beforehand in our DFT code, with the same PAW files. A threshold shift is the vacuum step of a blank, which is the same stack with a layer of HfO₂, less this stack's. The learned potential is poor for open 4f shells, so it melted Y in place of Dy, and only the DFT relaxation tells the two apart. There Dy is trivalent, with its 4f electrons held in the core, so their levels are left out of the gap.", "check_against_measurements": "This method missed its check: for six elements, differences between mean shifts were 0.32 V off, where 0.25 was allowed and predicting no change gives 0.44. That supports a large change's direction, and not its size. The other quantities are unchecked. Measured with Dy alone, in other stacks: about −0.25 V from a 1 nm cap, of which an unknown share reached the interface (Van Elshocht et al., Journal of Vacuum Science and Technology B 27, 209, 2009). No measured shift was compared for Po.", "limits": "There is no silicon channel, gate metal or fixed charge, and the layer was put at the interface by hand. The potentials have no explicit long-range electrostatics. PET-MAD's energies favour large dipoles more than r²SCAN's do, so it probably exaggerates differences between layers. The slab's free faces can set its gap. The melt's height is fixed by an assumed volume for each oxide, which the added thickness mostly repeats.", "note": "This is one small glass. Its step scatters from glass to glass by 0.6 to 1.2 V, depending on the layer, so only the mean of many is a prediction. A state's shares are as our DFT code divides it among the atoms, and another division would give other shares.", "caution": "Some of these results are doubtful; see the notes after them.", "zero_of_the_shifts": "The blank only adds HfO₂ to HfO₂, which should shift nothing, yet its vacuum step lies 0.26 ± 0.05 V from that of the stack with no layer, for an unknown cause. So the zero of these shifts is unsure by about that much, and those from the blank were mostly more negative than the measured ones.", "threshold_shift_of_all_cells_V": {"mean": -0.756, "standard_error": 0.068, "cells": 127, "mean_from_the_stack_with_no_layer": -0.495}, "r2SCAN": {"vacuum_step_hafnia_less_silica_eV": -0.433, "slab_gap_eV": 3.1, "highest_filled_state_shares": {"O": 0.96, "Si": 0.0, "Hf": 0.04, "Po": 0.0, "Dy": 0.0}, "lowest_empty_state_shares": {"O": 0.49, "Si": 0.05, "Hf": 0.0, "Po": 0.44, "Dy": 0.01}, "threshold_shift_V": -0.906, "largest_force_left_eV_per_angstrom": 0.235, "dopants": {"Dy": {"effective_coordination_number": 5.91, "oxygen_bond_angstrom": 2.318, "share_of_its_oxygens_on_Si": 0.31, "share_of_its_oxygens_on_Hf": 0.54}, "Po": {"effective_coordination_number": 3.41, "oxygen_bond_angstrom": 2.053, "share_of_its_oxygens_on_Si": 0.5, "share_of_its_oxygens_on_Hf": 0.4}}, "Si_O_Si_bridges": 39, "oxygens_on_one_Si": 18, "O_O_bonds": 0}, "structure_from_the_learned_potentials": {"cell_angstrom": [10.5, 10.5, 30.0], "elements": "O Si O O O O Si O O O Si O O O Si O O Si O Si O Si O O O Si O Si Si O Si Si O O O O Si O O O O O Si O O O O O Si Si Si Si O O O O O O O O Si O O Si Si Si O O Si O Si O Hf O O O Hf Hf Hf O O O Hf Hf O O O Hf Hf O O Hf O O O O Hf O O Hf Hf Hf O O O O O O Hf O Hf O O O O O Hf O Hf Hf O Hf O Hf O O O O O O Hf O Hf O O O O O Hf Hf O O O O Po O Po Dy Dy O Po O O O Po O O O O Po O O O Po O O O", "tags": "10101111011001011011101010001011110111000010000100101010010000010110110022222221112212211212111112211222112221112121212121212121221122121211121111111111111111111111111", "positions_angstrom": [[4.898, 9.468, 21.05], [9.276, 6.598, 9.027], [1.696, 10.303, 10.793], [2.996, 5.014, 5.31], [7.801, 2.174, 11.353], [4.205, 3.523, 12.14], [10.235, 5.973, 11.751], [0.839, 7.122, 11.922], [1.563, 6.036, 7.041], [3.284, 1.246, 13.549], [0.364, 0.712, 11.228], [9.256, 2.443, 7.595], [2.486, 1.594, 9.035], [10.278, 0.039, 12.555], [8.118, 1.306, 7.484], [9.665, 0.756, 10.099], [1.124, 2.084, 17.159], [5.619, 5.34, 8.581], [4.11, 1.058, 11.096], [3.013, 0.461, 10.077], [7.232, 4.269, 12.853], [3.418, 9.474, 7.564], [3.014, 3.728, 18.213], [8.483, 7.932, 8.509], [4.667, 4.12, 15.798], [4.455, 5.193, 6.013], [5.246, 6.572, 5.651], [1.819, 4.564, 6.378], [4.285, 1.934, 12.494], [4.248, 5.209, 7.671], [8.606, 1.405, 15.39], [1.194, 3.592, 10.396], [10.027, 0.604, 15.499], [0.3, 4.565, 11.296], [0.328, 7.123, 8.974], [0.474, 6.921, 16.703], [10.141, 7.646, 17.891], [2.663, 4.266, 10.268], [0.644, 3.569, 8.882], [4.739, 2.2, 7.727], [10.146, 8.079, 6.6], [4.772, 8.794, 6.988], [7.84, 5.687, 13.469], [6.522, 4.073, 8.062], [7.016, 1.912, 6.45], [3.622, 9.763, 9.167], [6.17, 6.789, 8.109], [7.491, 10.019, 10.969], [5.922, 2.996, 6.971], [5.887, 7.631, 6.736], [8.045, 0.93, 10.342], [8.675, 8.676, 7.083], [8.254, 2.114, 13.986], [8.685, 10.321, 7.132], [1.057, 2.2, 11.233], [0.257, 4.085, 6.275], [2.465, 3.141, 6.899], [1.586, 4.334, 15.947], [2.119, 8.528, 7.417], [7.323, 1.287, 8.898], [10.026, 3.853, 7.728], [3.101, 0.407, 6.831], [5.366, 3.873, 5.711], [3.904, 4.786, 11.174], [0.922, 7.451, 7.48], [7.266, 2.641, 12.814], [9.474, 5.728, 13.175], [9.201, 5.213, 8.128], [1.583, 3.585, 17.393], [5.133, 5.218, 10.142], [3.167, 1.871, 7.579], [7.318, 8.254, 6.246], [9.707, 2.489, 23.16], [8.352, 9.493, 24.621], [3.101, 5.989, 24.63], [8.352, 5.988, 24.622], [9.72, 5.988, 23.153], [7.05, 4.236, 24.26], [9.72, 9.49, 23.152], [3.811, 9.458, 15.752], [5.71, 6.542, 18.408], [8.545, 0.595, 18.436], [1.805, 7.738, 24.26], [7.057, 7.739, 24.252], [3.26, 0.68, 19.277], [8.293, 0.753, 22.67], [5.902, 2.491, 24.688], [10.474, 0.492, 17.586], [5.416, 7.687, 20.034], [3.044, 4.231, 22.679], [0.321, 0.756, 19.577], [1.797, 0.741, 24.268], [3.614, 1.294, 16.524], [9.315, 9.475, 21.065], [6.986, 6.472, 20.694], [0.479, 4.349, 18.302], [3.516, 9.861, 17.683], [0.649, 2.489, 24.69], [5.572, 4.236, 22.876], [5.2, 0.76, 20.242], [3.327, 4.211, 20.456], [4.467, 5.989, 23.158], [0.324, 4.236, 22.877], [5.912, 5.994, 24.68], [1.659, 2.997, 20.57], [1.747, 5.575, 20.415], [3.056, 7.741, 22.676], [5.571, 0.743, 22.876], [4.455, 2.49, 23.167], [3.472, 6.672, 16.174], [1.96, 0.91, 20.744], [4.213, 6.2, 20.949], [5.913, 9.487, 24.682], [5.838, 1.854, 13.039], [5.582, 7.74, 22.864], [1.782, 9.464, 21.092], [7.05, 0.742, 24.259], [8.643, 4.11, 19.106], [4.467, 9.491, 23.16], [7.341, 9.667, 17.574], [3.093, 2.492, 24.648], [2.168, 7.649, 20.494], [8.294, 4.23, 22.671], [0.018, 4.269, 20.299], [0.66, 5.992, 24.684], [5.178, 3.936, 19.54], [3.101, 9.492, 24.632], [4.125, 2.297, 21.103], [0.323, 0.743, 22.877], [3.042, 0.753, 22.681], [6.766, 4.987, 19.35], [5.506, 10.383, 18.312], [1.799, 4.236, 24.266], [8.344, 2.491, 24.639], [7.204, 8.711, 19.446], [0.334, 7.74, 22.867], [9.694, 5.969, 21.068], [8.307, 7.741, 22.666], [8.813, 0.861, 20.433], [8.705, 7.638, 20.448], [1.943, 8.509, 13.993], [0.659, 9.486, 24.683], [0.426, 7.855, 19.31], [9.638, 2.566, 21.091], [8.91, 4.572, 17.017], [3.497, 6.018, 12.186], [5.575, 9.691, 14.56], [1.985, 0.148, 14.911], [5.662, 6.161, 16.206], [8.856, 2.595, 16.521], [8.566, 8.818, 12.308], [9.426, 9.017, 17.38], [9.057, 6.369, 10.622], [6.883, 4.565, 17.331], [4.753, 2.796, 17.23], [3.502, 8.213, 19.076], [6.946, 1.509, 20.338], [8.876, 6.723, 18.405], [6.315, 8.479, 16.127], [2.833, 8.021, 12.232], [4.711, 8.325, 13.3], [7.294, 7.045, 12.773], [7.356, 0.543, 16.015], [1.804, 6.299, 15.278], [7.692, 9.61, 13.846], [1.582, 9.879, 17.107], [7.576, 5.672, 15.069]]}, "structure_after_r2SCAN": {"cell_angstrom": [10.5, 10.5, 30.0], "elements": "O Si O O O O Si O O O Si O O O Si O O Si O Si O Si O O O Si O Si Si O Si Si O O O O Si O O O O O Si O O O O O Si Si Si Si O O O O O O O O Si O O Si Si Si O O Si O Si O Hf O O O Hf Hf Hf O O O Hf Hf O O O Hf Hf O O Hf O O O O Hf O O Hf Hf Hf O O O O O O Hf O Hf O O O O O Hf O Hf Hf O Hf O Hf O O O O O O Hf O Hf O O O O O Hf Hf O O O O Po O Po Dy Dy O Po O O O Po O O O O Po O O O Po O O O", "tags": "10101111011001011011101010001011110111000010000100101010010000010110110022222221112212211212111112211222112221112121212121212121221122121211121111111111111111111111111", "positions_angstrom": [[4.432, 9.822, 20.85], [9.276, 6.598, 9.027], [1.636, 10.356, 10.775], [2.996, 5.014, 5.31], [7.589, 2.273, 11.272], [3.968, 3.573, 12.011], [10.058, 5.972, 11.771], [0.731, 7.023, 12.001], [1.563, 6.036, 7.041], [3.126, 1.306, 13.456], [0.444, 0.875, 11.369], [9.256, 2.443, 7.595], [2.486, 1.594, 9.035], [10.642, 0.422, 12.85], [8.118, 1.306, 7.484], [9.606, 0.814, 10.396], [0.645, 2.331, 17.029], [5.619, 5.34, 8.581], [4.077, 1.046, 11.077], [2.98, 0.459, 10.061], [6.91, 4.444, 12.601], [3.418, 9.474, 7.564], [2.522, 4.025, 18.02], [8.483, 7.932, 8.509], [4.182, 4.441, 15.593], [4.455, 5.193, 6.013], [5.246, 6.572, 5.651], [1.819, 4.564, 6.378], [4.108, 2.012, 12.418], [4.248, 5.209, 7.671], [8.159, 1.732, 15.329], [1.126, 3.731, 10.406], [9.519, 0.87, 15.453], [0.06, 4.524, 11.318], [0.328, 7.123, 8.974], [-0.072, 7.176, 16.485], [9.651, 7.916, 17.708], [2.492, 4.578, 10.241], [0.644, 3.569, 8.882], [4.739, 2.2, 7.727], [10.146, 8.079, 6.6], [4.772, 8.794, 6.988], [7.462, 5.853, 13.25], [6.522, 4.073, 8.062], [7.016, 1.912, 6.45], [3.622, 9.763, 9.167], [6.17, 6.789, 8.109], [7.336, 10.063, 10.921], [5.922, 2.996, 6.971], [5.887, 7.631, 6.736], [7.966, 0.98, 10.385], [8.675, 8.676, 7.083], [8.031, 2.406, 13.863], [8.685, 10.321, 7.132], [1.185, 2.321, 11.198], [0.257, 4.085, 6.275], [2.465, 3.141, 6.899], [1.078, 4.575, 15.766], [2.119, 8.528, 7.417], [7.323, 1.287, 8.898], [10.026, 3.853, 7.728], [3.101, 0.407, 6.831], [5.366, 3.873, 5.711], [3.806, 4.916, 11.134], [0.922, 7.451, 7.48], [7.025, 2.822, 12.688], [9.128, 5.872, 13.114], [9.201, 5.213, 8.128], [1.089, 3.839, 17.218], [5.082, 5.233, 10.121], [3.167, 1.871, 7.579], [7.318, 8.254, 6.246], [9.21, 2.846, 22.953], [7.855, 9.85, 24.414], [2.604, 6.346, 24.424], [7.855, 6.346, 24.415], [9.223, 6.345, 22.946], [6.554, 4.593, 24.053], [9.223, 9.847, 22.945], [3.458, 9.755, 15.586], [5.225, 6.895, 18.208], [8.099, 0.905, 18.228], [1.308, 8.096, 24.054], [6.56, 8.097, 24.045], [2.783, 1.018, 19.091], [7.796, 1.11, 22.463], [5.405, 2.848, 24.482], [10.066, 0.71, 17.452], [4.909, 8.035, 19.838], [2.547, 4.588, 22.472], [-0.167, 1.081, 19.426], [1.3, 1.098, 24.061], [3.154, 1.617, 16.355], [8.813, 9.816, 20.855], [6.473, 6.814, 20.508], [-0.03, 4.624, 18.106], [3.061, 10.214, 17.504], [0.153, 2.846, 24.483], [5.076, 4.594, 22.669], [4.716, 1.118, 20.06], [2.836, 4.559, 20.256], [3.971, 6.346, 22.951], [-0.173, 4.594, 22.67], [5.415, 6.351, 24.473], [1.168, 3.334, 20.378], [1.25, 5.904, 20.198], [2.559, 8.098, 22.469], [5.074, 1.1, 22.669], [3.958, 2.848, 22.96], [2.971, 6.945, 16.14], [1.476, 1.252, 20.562], [3.701, 6.566, 20.736], [5.416, 9.845, 24.475], [5.644, 2.006, 12.988], [5.086, 8.098, 22.657], [1.292, 9.801, 20.886], [6.553, 1.099, 24.052], [8.148, 4.434, 18.931], [3.97, 9.848, 22.953], [6.88, 10.007, 17.436], [2.596, 2.849, 24.442], [1.685, 7.987, 20.302], [7.797, 4.587, 22.464], [-0.469, 4.61, 20.124], [0.163, 6.35, 24.477], [4.682, 4.311, 19.318], [2.604, 9.849, 24.425], [3.648, 2.66, 20.89], [-0.173, 1.1, 22.67], [2.546, 1.11, 22.474], [6.275, 5.348, 19.143], [5.044, 10.719, 18.126], [1.302, 4.593, 24.06], [7.847, 2.848, 24.432], [6.716, 9.034, 19.25], [-0.163, 8.097, 22.66], [9.208, 6.325, 20.861], [7.81, 8.098, 22.46], [8.329, 1.21, 20.246], [8.191, 7.979, 20.286], [1.73, 8.63, 13.853], [0.163, 9.844, 24.476], [-0.029, 8.172, 19.087], [9.144, 2.913, 20.887], [8.461, 4.886, 16.908], [3.504, 6.144, 12.16], [5.184, 9.948, 14.468], [1.523, 0.354, 14.648], [5.178, 6.48, 16.022], [8.334, 2.954, 16.405], [8.232, 8.817, 12.294], [8.936, 9.286, 17.211], [8.974, 6.414, 10.592], [6.417, 4.935, 17.129], [4.263, 3.139, 17.033], [3.024, 8.576, 18.895], [6.468, 1.854, 20.076], [8.389, 6.997, 18.224], [5.924, 8.763, 15.991], [2.682, 8.077, 12.187], [4.469, 8.441, 13.244], [6.998, 7.175, 12.36], [6.832, 0.89, 15.812], [1.368, 6.54, 15.166], [7.365, 9.674, 13.762], [1.152, 10.112, 16.867], [7.039, 6.003, 14.778]]}, "notes_on_the_results": {"known_limit": "Where our DFT code holds a lanthanide's 4f shell in the core, it uses pslibrary's PAW files with an added f projector. That projector was set by agreement with VASP, so a repeat in VASP isn't wholly independent. "}, "run_times": ["melt and quench of 2 cells with the learned potential PET-MAD, 64 runs (167 atoms): 2,096 to 4,806 s each on 4 vCPUs (AMD EPYC, Intel Xeon).", "r²SCAN relaxation in our DFT code, 128 runs (167 atoms): 538 to 2,374 s each on 16 vCPUs (AMD EPYC, Intel Xeon).", "HSE06 single point in our DFT code, 4 runs (167 atoms): 766 to 1,958 s each on 16 vCPUs (AMD EPYC, Intel Xeon)."]}